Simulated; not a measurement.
{"step": "(Cp)* → cyclo[CCHCHCHCH]* + H*", "abbreviations": {"Cp": "cyclopentadienyl, C5H5"}, "face": "RuAl(110)", "about": "Part of a network of reactions for the thermal atomic layer deposition of RuAl on itself. The slab was cut from the crystal at rev-vdW-DF2's lattice (a = 2.993 Å), and is 6.3 Å thick, with its lowest 50% of atoms held and Al and Ru outermost. In rev-vdW-DF2 its surface energy is 42% above that of the lowest face that was tried, (100), at chemical potentials midway between those of the film's equilibria with its two neighbouring solids. In rev-vdW-DF2's tests of this slab with Cl, CO and an adatom, a finer k-mesh than the energies' moved an energy of adsorption by up to 0.007 eV (0.4%), a wider cell (where the site was the same) by 0.01 eV (0.6%), and more held layers by 0.05 eV (2.7%), where the percentages are of those energies' mean size. The clean slab has no moment in rev-vdW-DF2, but r²SCAN+rVV10 has a magnetic state that is 1 meV an atom lower, which isn't used.", "method": "Plane-wave PAW DFT in our DFT code. rev-vdW-DF2 made the structures and vibrations, from starts that learned potentials proposed, and r²SCAN+rVV10, optB88-vdW and RPBE are single points on those structures. optB88-vdW is close kin to rev-vdW-DF2, so their agreement shows little, and RPBE has no dispersion, so it binds large fragments too weakly. A star marks what is adsorbed. Each fragment is alone in its cell on a clean face, where a film that grows is crowded and rough. Energies are electronic, with no zero-point energy unless they say so. The slab is Al32Ru32, with its lowest 32 atoms held, in a cell of 1.01 nm² by 22.5 Å, with a dipole correction. Its k-mesh is 2×2 shifted for structures and 3×3 for energies, which are extrapolated from a Gaussian smearing of 0.2 eV. Each energy had a search for lower electronic states. rev-vdW-DF2's also tested for a magnet, and the other methods have spin only where it found one. Wavenumbers are with the slab held still, so by the reduced mass the stretch of a bond to one of its atoms is too low, by up to about half where that atom is much the lighter. Reactants and products are each at their lowest found, and apart, from runs that aren't among those timed here. Atoms count as bonded within 1.22 times the sum of their covalent radii plus 0.1 Å, and hollows of different stacking aren't told apart.", "search": "The learned potential PET-MAD began 18 scans and 40 guesses with the bonds half made, and refined the lowest, which it also tried at 24 other places. Another learned potential climbed from 32 copies of the lowest tops. DFT tried 3 of the lowest paths, and a lower one may exist. Moves between sites and conformers are taken to be faster than the step. One calculator jumped between all these structures, which is the likely cause of any warning on its trajectory's energy.", "known_errors": ["Against 15 barriers of small molecules on Ru, Rh, Ir and NiAl, derived from measurements (three are those of functionals that match molecular beams, one of them RPBE), the mean absolute error was 0.41 eV (46% of the mean size) in rev-vdW-DF2, 0.50 (55%) in r²SCAN+rVV10, 0.35 (39%) in optB88-vdW and 0.16 (18%) in RPBE. On average rev-vdW-DF2 put the 7 from the gas 0.56 eV (77%) too low, the 5 splittings on the surface 0.29 eV (31%) too low and the 3 recombinations 0.28 eV (22%) too high. In rev-vdW-DF2, 29 differences between them of over 0.2 eV (0.87 on average) were 58% off, and 86% had the right sign. So rev-vdW-DF2 missed our pass mark (0.2 eV and 25%, with differences under 50% off and 85% right in sign). RPBE met it. Trends between faces are barely tested. No measured case had a halogen, a precursor or a large ligand, or was on Mo or a silicide.", "A random 162 steps were searched again on PET-MAD alone, about three times as hard and from another seed. In rev-vdW-DF2 its top was over 0.1 eV lower (about 14% of a typical barrier) in 24, and that much higher in 11. Only 10 of the lower ones were converged saddles that lead to the products, and those were at most 0.5 eV lower.", "As a test of the program alone, VASP made r²SCAN+rVV10 single points on the same structures for 1099 steps of smaller fragments without spin. Its barriers differed from our DFT code's by a mean 0.004 eV (0.6% of their mean size), and by at most 0.03."], "outcome": "The top is a saddle that was converged on DFT's forces, with a negative curvature along its mode. DFT relaxations from its two sides gave the structures before and after it. Those could stop at 0.05 eV/Å, so either may be a shelf and no true minimum.", "top_above_the_reactants_eV": {"rev-vdW-DF2": 0.57, "r²SCAN+rVV10": 0.5, "optB88-vdW": 0.61, "RPBE": 0.53, "range": "0.11 eV, 20% of their mean size (0.11 eV without RPBE)"}, "reaction_energy_eV": {"rev-vdW-DF2": 0.02, "r²SCAN+rVV10": -0.14, "optB88-vdW": 0.06, "RPBE": -0.01, "range": "0.20 eV, of values near zero (0.20 eV without RPBE)", "signs": "differ"}, "rates": {"about": "By transition-state theory, at kT/h over the highest in free energy of the top and the two sides, with no tunnelling, diffusion or count of equivalent paths. Where two fragments meet, a constant is per site, and is to be multiplied by both coverages. The adsorbate's atoms vibrate harmonically on a rigid slab, with imaginary modes and those under 50 cm⁻¹ raised to that, which understates the entropy of what is loosely bound.", "°C": [200, 300, 400], "forward": {"rev-vdW-DF2_zero_point_change_to_the_top_eV": -0.13, "rev-vdW-DF2_prefactor_over_the_top_at_300_°C_per_s": "6.1e+12", "log10_rate_constant_per_s": {"rev-vdW-DF2": [8.0, 8.9, 9.5], "r²SCAN+rVV10": [8.8, 9.5, 10.1], "optB88-vdW": [7.5, 8.5, 9.2], "RPBE": [8.4, 9.2, 9.8], "range": [1.3, 1.0, 0.9], "range_without_RPBE": [1.3, 1.0, 0.9]}}, "backward": {"rev-vdW-DF2_zero_point_change_to_the_top_eV": -0.03, "rev-vdW-DF2_prefactor_over_the_top_at_300_°C_per_s": "1.0e+13", "log10_rate_constant_per_s": {"rev-vdW-DF2": [7.4, 8.4, 9.1], "r²SCAN+rVV10": [6.4, 7.6, 8.5], "optB88-vdW": [7.3, 8.4, 9.1], "RPBE": [7.5, 8.5, 9.2], "range": [1.1, 0.9, 0.7], "range_without_RPBE": [1.0, 0.8, 0.6]}}}, "in_rev-vdW-DF2": {"apart": {"(Cp)*": "C to 1 Al and 1 Ru (×2); C to 1 Ru (×3)", "cyclo[CCHCHCHCH]*": "C to 2 Ru; C to 1 Ru (×4)", "H*": "H to 2 Ru"}, "along_the_path": {"before": {"eV_against_the_top_on_the_structures_mesh": -0.34, "parting_C9–H10_Å": 1.12, "bonded": "C to 1 Ru (×4); C to 2 Ru"}, "top": {"eV_against_the_top_on_the_structures_mesh": 0.0, "parting_C9–H10_Å": 1.59, "bonded": "C to 1 Ru (×4); C to 2 Ru; H to 1 Ru"}, "after": {"eV_against_the_top_on_the_structures_mesh": -0.57, "parting_C9–H10_Å": 2.84, "bonded": "C to 1 Ru (×4); C to 2 Ru; H to 2 Ru"}}, "at_the_top": {"bonds_to_the_slab_Å": {"C1–Ru(s)": [2.25], "C3–Ru(s)": [2.26], "C5–Ru(s)": [2.26], "C7–Ru(s)": [2.25], "C9–Ru(s)": [2.05, 2.18], "H10–Ru(s)": [1.68]}, "own_bonds_Å": {"C1–C3": 1.43, "C3–C5": 1.43, "C5–C7": 1.43, "C1–C9": 1.46, "C7–C9": 1.46}, "bader_charge_e": -0.49, "bader_charges_e": {"C1": -0.17, "C3": -0.1, "C5": -0.1, "C7": -0.17, "C9": -0.21}, "work_function_eV": {"clean": 4.91, "with_it": 4.1}, "d_band_centre_of_the_bonded_atoms_when_clean_eV": -0.83, "largest_move_of_a_slab_atom_Å": 0.5, "wavenumbers_cm-1": "828i 119 161 200 300 308 360 404 554 603 789 791 815 830 862 886 982 1004 1038 1075 1143 1256 1295 1355 1370 1747 3033 3034 3123 3135", "structure_Å": "C1 0.00 0.00 2.19; H2 1.05 -0.31 2.25; C3 -1.12 -0.82 2.56; H4 -1.07 -1.86 2.88; C5 -2.28 0.01 2.57; H6 -3.28 -0.30 2.88; C7 -1.89 1.33 2.19; H8 -2.53 2.21 2.25; C9 -0.47 1.34 1.85; H10 0.45 2.64 1.84; Ru(s) -1.44 -0.04 0.47; Ru(s) 0.23 2.33 0.20"}}, "run_times": ["a search for a fragment's poses with the learned potential PET-MAD (74 atoms): 369 s on 16 vCPUs (Intel Xeon).", "a search for a step's saddles with the learned potential PET-MAD (74 atoms): 680 s on 16 vCPUs (Intel Xeon).", "rev-vdW-DF2 search for a saddle and its ends in our DFT code, with the learned potential PET-MAD choosing the steps (74 atoms): 548 s on 16 vCPUs (Intel Xeon).", "rev-vdW-DF2 relaxation of a slab in our DFT code (64 atoms): 22 s on 16 vCPUs (AMD EPYC).", "rev-vdW-DF2 single point on a slab in our DFT code, with a search for lower electronic states, 3 runs (64 to 74 atoms): 40 to 719 s each on 16 vCPUs (Intel Xeon).", "r²SCAN+rVV10 single point on a slab in our DFT code, with a search for lower electronic states, 2 runs (64 to 74 atoms): 60 to 195 s each on 16 vCPUs (AMD EPYC, Intel Xeon).", "optB88-vdW single point on a slab in our DFT code, with a search for lower electronic states, 2 runs (64 to 74 atoms): 33 to 61 s each on 16 vCPUs (AMD EPYC, Intel Xeon).", "RPBE single point on a slab in our DFT code, with a search for lower electronic states, 2 runs (64 to 74 atoms): 22 to 77 s each on 16 vCPUs (Intel Xeon).", "searches for saddles and their ends with a learned potential, and not DFT (74 atoms): 11 s on one shared H100.", "rev-vdW-DF2 force constants of an adsorbate by finite differences in our DFT code, 2 runs (74 atoms): 218 to 492 s each on 16 vCPUs (AMD EPYC, Intel Xeon)."]}